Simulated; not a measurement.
{"formula": "Sr6SeS5", "space_group": "C2/m", "property": "point defect", "of": {"defect": "interstitial S"}, "method": {"name": "HSE06 supercell at one k-point, with the atoms held where r²SCAN+rVV10 left them after a search in PBEsol, and corrected for its size", "program": "VASP 6.6.1, with our DFT code for the band gap and the permittivities, and pydefect 0.10.1 for the correction"}, "notes": ["Charges from +2 to −2 were calculated, in a supercell of 48 atoms whose images lie 11.3 Å apart. There, at one mean-value k-point, away from Γ, VASP relaxed 17 defect structures with PBEsol, and then, with r²SCAN+rVV10, the best at each charge that the defect held. A relaxation stops, often at its first step in the second functional, once it is predicted to gain under 4 meV more in the first or 8 meV in the second, and that gain is counted. One that runs out of steps may have up to 50 meV left. The size correction (after Kumagai and Oba) uses a static permittivity of 10.3.", "Each charge's spin was chosen at a k-point that splits degenerate levels, and in PBEsol unless another came close there, so a higher one may be the true one. Only its likeliest places were calculated, so a lower one may have been missed. Only the nearest neighbours are listed, so longer bonds may be left out.", "The remaining notes are on the crystal's structure and ground state.", "The gap in r²SCAN+rVV10 is typically 20 to 30% too narrow, by our tests."], "caution": "Some of these results are doubtful; see the notes after them.", "values": {"host_band_gap_eV": 3.35, "stable_charges": [2, 1, 0, -2], "transition_levels": [{"charges": "+2/+1", "above_valence_band_eV": 0.0, "below_conduction_band_eV": 3.35}, {"charges": "+1/0", "above_valence_band_eV": 0.19, "below_conduction_band_eV": 3.16}, {"charges": "0/-2", "above_valence_band_eV": 3.25, "below_conduction_band_eV": 0.11}]}, "structure": {"cell": {"a": 7.416, "b": 12.844, "c": 7.414, "beta": 109.48}, "sites": [["Sr", "4i", 0.2543, 0, 0.7466], ["Sr", "8j", 0.2464, 0.3306, 0.7477], ["Se", "2a", 0, 0, 0], ["S", "2d", 0, 0.5, 0.5], ["S", "4g", 0, 0.3333, 0], ["S", "4h", 0, 0.1659, 0.5]], "relaxed_in": "r²SCAN+rVV10", "starting_structure": "a calculated one from the Alexandria database"}, "ground_state": {"method": "r²SCAN+rVV10", "program": "our DFT code", "energy_above_hull_meV_per_atom": 4, "magnetic_order": "none"}, "notes_on_the_results": {"notes": ["VASP then ran HSE06 on five of the defect's structures and on the perfect cell, with the atoms held. Those are the states that were stable in r²SCAN or might become so, and the hybrid hasn't tested any other charge. The valence-band top is the perfect cell's highest level, moved by r²SCAN's step from its k-point to the true top, and the gap of 3.4 eV is HSE06's by our DFT code.", "As the Fermi level rises through the gap, the defect's charge goes from +2 to +1, then 0, then −2. (+2/+1) lies 0.00 eV above the valence-band top and 3.35 eV below the conduction-band bottom. (+1/0) lies 0.19 eV above the valence-band top and 3.16 eV below the conduction-band bottom. (0/−2) lies 3.25 eV above the valence-band top and 0.11 eV below the conduction-band bottom. It takes more than one electron at once (negative U), and there the charge −1 lies 0.51 eV higher.", "Counting from the valence-band top, the study from r²SCAN+rVV10's energies, in the same gap, has (+1/0) at 0.33 eV; (0/−2) at 3.20 eV.", "At a charge of −2, it has 4 Sr at 2.66 Å and 4 S at 3.08 Å. At a charge of 0, it has 1 S at 2.09 Å, and one S atom has moved 1.0 Å away from it. At a charge of +1, with one unpaired electron and 61% of the atoms' spin on two S, it has 1 S at 2.05 Å, and one S atom has moved 1.0 Å away from it. At a charge of +2, it has 2 S at 2.15 to 2.57 Å and 1 Se at 2.52 Å, and one Sr atom has moved 0.7 Å away from it.", "At a charge of +1, HSE06 leaves a force of 0.8 eV/Å, net of any in the perfect cell, on an atom, so that state might gain up to some tenths of an eV by relaxing.", "That near the valence-band top, and at so high a charge, (+2/+1) may not lie in the gap at all, given the error of the correction for the cell's size. That near the conduction-band bottom, and at so high a charge, (0/−2) may not lie in the gap at all, given the error of the correction for the cell's size.", "The charge +1 is stable by only 0.10 eV, which is within this method's error, so it may not be stable at all. HSE06 often makes so wide a gap too narrow, by a few tenths of an eV or, in the widest, by over 2 eV, so levels may lie further from one edge or both than is given, and one just inside the true gap may be missed."], "on_the_method": {"known_error": "This sort of defect wasn't checked systematically, but donors' levels deeper than 0.1 eV were 0.3 eV from measured ones on average, and anion vacancies' 0.5 eV."}}, "run_times": {"this_property": ["Our DFT code, r²SCAN single point, 2 runs (12 atoms): 9 s (3×3×3 k-mesh) and 21 s (5×5×5 k-mesh) on 4 vCPUs (AMD EPYC).", "Our DFT code, r²SCAN single point with band energies (12 atoms, 3×3×3 k-mesh, bands at 77 k-points): 9 s on 16 vCPUs (AMD EPYC).", "Our DFT code, r²SCAN single point with band energies, 2 runs (12 atoms, 3×3×3 k-mesh): 11 s (bands at 17 k-points) and 13 s (bands at 18 k-points) on 4 vCPUs (AMD EPYC).", "Our DFT code, HSE06 single point with band energies, 2 runs (12 atoms, 3×3×3 k-mesh): 45 s (bands at 3 k-points) and 54 s (bands at 1 k-point) on 16 vCPUs (AMD EPYC).", "Our DFT code, r²SCAN single point with band energies (12 atoms, 4×4×4 k-mesh, bands at 4 k-points): 11 s on 4 vCPUs (AMD EPYC).", "Our DFT code, r²SCAN DFPT Γ-point phonons, permittivity and Born charges with their ground state (12 atoms, 3×3×3 k-mesh, further k-points of its own for the field's response): 36 s on 16 vCPUs (AMD EPYC).", "pydefect, finite-size charge corrections, 20 runs: 2 to 3 s each on 4 vCPUs, summing to 43 s.", "Its runs, timed or not, include those on the perfect crystal, and the semilocal search for the defect's structures."]}}